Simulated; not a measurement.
{"formula": "CaYNi4In2", "space_group": "Pmm2", "property": "Bader charges", "method": {"name": "r²SCAN, with Bader's analysis of the density", "program": "our DFT code", "known_error": "In our tests on over 100 crystals, our DFT code's and VASP's mean charges of an element differed by 0.01 e in the median, and by about 0.3 e at most, in perchlorates, where our DFT code's match a calculation with all the electrons."}, "notes": ["Sites are numbered by element in the order of the structure's list, and are given only where an element's atoms differ by 0.05 e or more.", "A Bader charge is not an oxidation state: in a salt it's usually smaller, and in an alloy it also counts how the atoms share the space.", "Our own script averages the atoms' charges, and gives any maximum of the density on a bond between two like atoms of a non-metal or metalloid to those atoms.", "Electrons between the atoms, as in an electride, count as an atom's unless the density has a maximum there."], "values": {"mean_charges_e": {"Ca": 1.31, "Y": 1.6, "Ni": -0.49, "In": -0.47}, "charges_of_unlike_sites_e": {"Ni1": -0.57, "Ni2": -0.54, "Ni3": -0.44}, "mean_basin_volumes_Å3": {"Ca": 13.5, "Y": 16.0, "Ni": 14.7, "In": 27.0}}, "structure": {"cell": {"a": 3.995, "b": 5.064, "c": 7.023}, "sites": [["Ca", "1a", 0, 0, 0], ["Y", "1b", 0, 0.5, 0.4427], ["Ni", "1a", 0, 0, 0.6135], ["Ni", "1b", 0, 0.5, 0.8183], ["Ni", "2h", 0.5, 0.2536, 0.7103], ["In", "1c", 0.5, 0, 0.3728], ["In", "1d", 0.5, 0.5, 0.0598]], "relaxed_in": "r²SCAN", "starting_structure": "a calculated one from the Open Quantum Materials Database"}, "ground_state": {"method": "r²SCAN", "program": "our DFT code", "energy_above_hull_meV_per_atom": 48, "magnetic_order": "none"}, "run_times": {"this_property": ["Our DFT code, r²SCAN single point with Bader charges (8 atoms, 630 k-points): 71 s on 4 vCPUs (AMD EPYC)."]}}